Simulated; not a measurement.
{"molecule": "TeH(OEt)", "what": "The cross section and rate for the ionisation of ethoxohydridotellurium by electrons, with its polarisability, in the gas", "formula": "C2H6OTe", "ligands": {"OEt": "ethoxo"}, "about": "Each species is calculated as one molecule in vacuum, in its lowest form found. Molecules are chosen to fill series, and some have never been made.", "series": ["The ions of MH(OEt), in the gas", "The ions of Te(OEt)X, in the gas", "The ions of TeHX, in the gas", "The ions of TeH₂₋ₙ(OEt)ₙ, in the gas"], "method": {"structure": "The lowest form found of the neutral, a singlet, from starts that the learned potential OrbMol-v2 proposed. It was relaxed in ωB97X-D3(BJ), in PySCF.", "cross_section": "The binary-encounter-Bethe (BEB) model of Kim and Rudd (Phys. Rev. A 50, 3954), a formula with no fitted constant, on the binding and kinetic energies of Hartree–Fock orbitals from PySCF 2.15.1. Those are in def2-TZVP. The level with the largest share (93%) of the orbital that ωB97X-D3(BJ)'s ion lacks is moved to ωB97M-V's vertical ionisation energy, as is any that lies above that, and the others keep Hartree–Fock's energies, which are often too deep. The rates depend strongly on those levels, so they're rougher than the peak. It's the total over all the ions that a collision gives, but leaves out excitation followed by autoionisation. Orbitals of like energies are listed together. Atoms beyond Ne have that basis uncontracted, and SBKJC core potentials, after Huo and Kim (Chem. Phys. Lett. 319, 576). Ionisation from those cores is left out.", "on_G₀W₀'s_levels": "The same sum, on ωB97X-D3(BJ)'s orbitals in that basis, with their binding energies from PySCF's G₀W₀ (density-fitted, by analytic continuation), and with no level moved. Each estimates a band of the photoelectron spectrum, without spin–orbit coupling, though beyond about 20 eV a real band often breaks up into satellites. Levels that DFT puts deeper than 40 eV only keep DFT's energies, and are marked so. A level's make-up is Löwdin's, in the free atoms' orbitals.", "dipole_and_polarisability": "ωB97M-V without its VV10 term, in PySCF, with all electrons in x2c-TZVPPall and diffuse functions. The polarisability is the electronic part alone, from the dipole in small static fields."}, "checks_against_measurements": ["On 13 measured peak cross sections of main-group molecules (etchants, CO2 and halides of Si, Ga, Ge and Sn), BEB on Hartree–Fock's levels is off by a mean of 1.54 Å² (20.6%), and it misses the limits that were set beforehand (20% in values, 50% in their differences, and 85% of those with the right sign). Its mean signed error is -9.8%, and its largest is 3.71 Å². Its differences between related molecules are 38% off, and 10 of the 11 that are clearly not zero have the right sign. On those 13, BEB on G₀W₀'s levels is off by 22.7%, and misses the limits too. On 7 more (alcohols, oxides of nitrogen and C2H2), which are too few to judge, the two are off by 12.5% and 20.6%, or 16.1% and 19.5% with a rough value for SiMe4.", "The rates, and the cross sections away from the peak, aren't checked.", "On 240 measured photoelectron bands up to 20 eV, of 50 small closed-shell molecules with no metal (matched in order), G₀W₀ is off by a mean of 0.24 eV (1.6%) and at most 1.0 eV, which passes the limit of 3% that was set beforehand. On 58 measured first bands of closed shells, many with heavy atoms, G₀W₀ is off by a mean of 0.15 eV (1.3%) and at most 0.5 eV, which passes the limit of 3% that was set beforehand. Radicals' aren't checked.", "On 16 measured polarisabilities (of hydrides, halides, three metallocenes and OsO4), ωB97M-V is off by a mean of 0.31 Å³ (3.6%), which passes the limit of 6% that was set beforehand, as do its trends. It had no case like this one, so this counts as unchecked."], "vertical_ionisation_energy_eV": {"ωB97M-V": 8.55, "PBE0-D3(BJ)": 8.47, "r²SCAN-D4": 8.4, "B2GP-PLYP-D3(BJ)": 8.46, "CCSD(T)": 8.54}, "Hartree–Fock_orbitals_[binding_eV,kinetic_eV,electrons]": [[8.5, 14.5, 2, "moved to the ionisation energy"], [11.5, 35.1, 2], [12.4, 44.7, 2], [13.0, 30.0, 2], [14.3, 32.3, 2], [14.7, 32.9, 2], [15.7, 42.9, 2], [16.9, 34.4, 2], [17.7, 30.5, 2], [22.0, 24.7, 2], [23.0, 32.3, 2], [27.5, 38.4, 2], [36.4, 67.5, 2], [306.0, 436.0, 4], [559.5, 794.5, 2]], "BEB_cross_section_Å²": {"10 eV": 0.432, "12 eV": 1.04, "15 eV": 2.35, "20 eV": 4.92, "30 eV": 8.58, "50 eV": 11.4, "70 eV": 11.9, "100 eV": 11.5, "200 eV": 8.97, "500 eV": 5.2, "1000 eV": 3.14}, "its_peak": {"eV": 70, "Å²": 11.9}, "BEB_rate_coefficient_for_Maxwellian_electrons_m³_per_s": {"kT = 2 eV": {"value": 5.5e-16, "with_the_methods'_highest_and_lowest_ionisation_energies": [5.5e-16, 6e-16]}, "kT = 3 eV": {"value": 3.5e-15, "with_the_methods'_highest_and_lowest_ionisation_energies": [3.5e-15, 3.7e-15]}, "kT = 5 eV": {"value": 1.9e-14, "with_the_methods'_highest_and_lowest_ionisation_energies": [1.9e-14, 2e-14]}, "kT = 10 eV": {"value": 9e-14, "with_the_methods'_highest_and_lowest_ionisation_energies": [9e-14, 9.1e-14]}}, "on_G₀W₀'s_levels": {"G₀W₀_levels_[binding_eV,kinetic_eV,electrons,make-up]": [[8.4, 16.5, 2, "93% Te 5p"], [10.5, 48.1, 2, "58% O 2p, 22% H 1s"], [11.4, 45.9, 2, "45% O 2p, 23% C 2p"], [12.4, 24.9, 2, "36% H 1s, 27% Te 5p"], [13.5, 33.4, 2, "44% C 2p, 32% H 1s"], [13.7, 29.3, 2, "38% C 2p, 33% H 1s"], [14.3, 42.0, 2, "51% C 2p, 33% O 2p"], [15.8, 35.2, 2, "34% C 2p, 28% O 2p"], [16.3, 28.8, 2, "53% C 2p, 24% H 1s"], [20.0, 35.4, 2, "30% H 1s, 23% C 2s"], [20.5, 23.7, 2, "50% Te 5s"], [24.2, 38.6, 2, "49% C 2s, 24% H 1s"], [30.7, 66.9, 2, "64% O 2s"], [280.0, 435.5, 4, "99% C 1s", "DFT's"], [523.1, 793.9, 2, "100% O 1s", "DFT's"]], "BEB_cross_section_Å²": {"10 eV": 0.466, "12 eV": 1.21, "15 eV": 2.8, "20 eV": 5.74, "30 eV": 9.82, "50 eV": 12.8, "70 eV": 13.3, "100 eV": 12.7, "200 eV": 9.86, "500 eV": 5.69, "1000 eV": 3.42}, "its_peak": {"eV": 68, "Å²": 13.3}, "BEB_rate_coefficient_for_Maxwellian_electrons_m³_per_s": {"kT = 2 eV": 6.4e-16, "kT = 3 eV": 4.1e-15, "kT = 5 eV": 2.2e-14, "kT = 10 eV": 1e-13}, "agreement": "Its first level, at 8.41 eV, is 2% below ωB97M-V's vertical ionisation energy. Its peak is 11% above that on Hartree–Fock's levels, and its rate at kT = 3 eV is 17% above theirs."}, "in_ωB97M-V": {"dipole_moment_D": 1.19, "mean_polarisability_Å³": 10.8}, "atoms_in_ωB97X-D3(BJ)_Å": "Te 0.000 0.000 0.000; H 0.973 -0.370 -1.294; C -3.552 -0.731 -2.148; C -2.246 -1.066 -1.456; O -1.638 0.158 -1.045; H -4.044 -1.647 -2.487; H -3.371 -0.091 -3.014; H -4.222 -0.207 -1.464; H -1.573 -1.602 -2.139; H -2.418 -1.713 -0.587", "run_times": ["ωB97X-D3(BJ) relaxations of a neutral species, with its vibrations, and its single points in four functionals and with spin–orbit coupling, and its ions at that structure, its Hartree–Fock orbitals and its dipole in small fields, in PySCF (10 atoms): 510 s on 4 vCPUs (AMD EPYC).", "ωB97X-D3(BJ) single points of a neutral and its cation, with the neutral's Hartree–Fock orbitals and G0W0 levels, in PySCF (10 atoms): 34 s on 4 vCPUs (Intel Xeon)."]}